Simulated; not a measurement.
{"formula": "FeSO4·4H2O", "space_group": "P2_1/c", "property": "orbital make-up of the electronic states", "method": {"name": "r²SCAN+U+rVV10 (U = 2.5 eV on Fe), with Löwdin's projections of the states", "program": "our DFT code", "known_error": "In our tests on eleven compounds of Cr to Ni, VASP's U, which acts on other orbitals than our DFT code's, gave the d states 1 to 9 points more of the valence edge, in one made the lowest empty state another band's, and moved the d states' centre up by up to 0.4 eV and the anion's p down by up to 0.6 in the five where those were compared, while another choice of orbitals often changes a share by 10 to 60% of itself."}, "notes": ["Our DFT code projects the states on free atoms' orbitals, made orthogonal by Löwdin's method, and our own script averages over energy, so counts and shares are approximate.", "A shell's centre is the mean energy of the middle 80% of its filled states, over all its element's atoms, and its marks are the means around their 10% and 90% points. Its count includes its share of the bonds, so a formally empty shell has one too.", "What a shell has below the lowest energy that is counted, as in the 2s bands of N, O and F, is left out, so its count can be short.", "Energies are from the valence-band top, and states are counted down to −12 eV. A shell may have gaps between its marks, so its centre is a mean and needn't be a level. Weight in a distant band can pull a mark far out, and the centre too.", "The U lowers the filled states of the shell that it acts on and raises the empty ones, so these figures depend on its size.", "The shares of the highest filled and the lowest empty state are means over any states that are degenerate with them. Those within 0.3 eV can differ, since a flatter band nearby can outweigh that state.", "The rest of the states lies in shells that aren't named, such as most elements' outer s, or in no orbital, as between the atoms. Most metals' empty p shells aren't projected on, so their neighbours' counts and shares take in part of that weight.", "The remaining notes are on the crystal's structure and ground state.", "In our tests on oxides, the gap in r²SCAN with a U missed measured ones by 0.5 eV on average, and was about as often too wide as too narrow.", "r²SCAN+U+rVV10 can choose the wrong magnetic order, or give one to a crystal that really has none."], "caution": "The crystal's structure or ground state is in some doubt; see the notes after the results.", "values": {"filled_shells": {"Fe 3d": {"electrons_per_atom": 6.2, "centre_eV": -3.05, "lower_mark_eV": -6.2, "upper_mark_eV": -0.2}, "H 1s": {"electrons_per_atom": 0.4, "centre_eV": -8.83, "lower_mark_eV": -9.9, "upper_mark_eV": -6.0}, "S 3p": {"electrons_per_atom": 1.2, "centre_eV": -7.96, "lower_mark_eV": -9.3, "upper_mark_eV": -5.6}, "O 2p": {"electrons_per_atom": 5.0, "centre_eV": -5.23, "lower_mark_eV": -9.2, "upper_mark_eV": -2.5}}, "shares_within_0.3_eV_of_the_valence_band_top_percent": {"Fe 3d": 96, "O 2p": 2, "H 1s": 1, "the rest": 1}, "shares_within_0.3_eV_of_the_conduction_band_bottom_percent": {"Fe 3d": 94, "O 2p": 2, "H 1s": 1, "the rest": 3}, "shares_of_the_highest_filled_state_percent": {"Fe 3d": 96, "O 2p": 3, "H 1s": 1, "the rest": 1}, "shares_of_the_lowest_empty_state_percent": {"Fe 3d": 54, "H 1s": 17, "O 2p": 3, "the rest": 26}}, "structure": {"cell": {"a": 5.855, "b": 13.439, "c": 9.88, "beta": 127.1}, "sites": [["Fe", "4e", 0.1497, 0.1019, 0.2201], ["H", "4e", 0.0377, 0.7635, 0.2133], ["H", "4e", 0.132, 0.5154, 0.1695], ["H", "4e", 0.097, 0.0879, 0.4756], ["H", "4e", 0.1346, 0.193, 0.7233], ["H", "4e", 0.3361, 0.6808, 0.0447], ["H", "4e", 0.3708, 0.0876, 0.042], ["H", "4e", 0.3587, 0.5971, 0.9408], ["H", "4e", 0.4865, 0.1833, 0.1557], ["S", "4e", 0.3767, 0.6118, 0.6768], ["O", "4e", -0.0177, 0.075, 0.3541], ["O", "4e", 0.0273, 0.2491, 0.2181], ["O", "4e", 0.2427, 0.5535, 0.7405], ["O", "4e", 0.2724, 0.5745, 0.5072], ["O", "4e", 0.3067, 0.7176, 0.6708], ["O", "4e", 0.3194, 0.1407, 0.0853], ["O", "4e", 0.3067, 0.098, 0.7054], ["O", "4e", 0.4287, 0.6182, 0.0547]], "relaxed_in": "r²SCAN+U+rVV10 (U = 2.5 eV on Fe)", "starting_structure": "a measured one from the Crystallography Open Database"}, "ground_state": {"method": "r²SCAN+U+rVV10", "program": "our DFT code", "energy_above_hull_meV_per_atom": 0, "magnetic_order": "antiferromagnetic", "kind_of_order_is_decided_in_this_method": false}, "notes_on_the_results": {"notes": ["The remaining notes are on the crystal's structure and ground state.", "The magnetic order is undecided, since the lowest states are too close to rank with confidence.", "The electrons with a U may settle in several states, and this is the lowest that a search found in this cell."]}, "run_times": {"this_property": ["Our DFT code, r²SCAN+U+rVV10 single point with density of states (72 atoms, 60 k-points, 350-point k-mesh for the density of states, spin-polarised): 17 min on 16 vCPUs (Intel Xeon)."]}}